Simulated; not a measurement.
{"formula": "Mg3Rh2AgIn3", "space_group": "P-62m", "property": "electric field gradients and quadrupole couplings", "method": {"name": "r²SCAN", "program": "dft", "known_error": "In our tests on 74 crystals, 83 quadrupole couplings of various elements lay typically 10% from the measured ones, and within 25% four times in five, though small ones can be far off."}, "notes": ["The gradients are for atoms at rest. Vzz is the tensor's principal value of largest size. A coupling is the size of eQVzz/h, for the isotope's tabulated quadrupole moment Q (Stone, IAEA, INDC(NDS)-0833, 2021).", "Spin–orbit coupling is left out, which can move the gradients at and beside In. In our tests it moved some heavy elements' by next to nothing, and Bi's in Bi₂Se₃ by over half."], "caution": "Some of these results are doubtful; see the notes after them.", "values": {"sites": {"Mg": {"Vzz_1e21_V_per_m2": 1.21, "asymmetry": 0.24, "isotope": "25Mg", "quadrupole_coupling_size_MHz": 5.81, "highest_NQR_line_MHz": 1.72}, "Rh": {"Vzz_1e21_V_per_m2": 2.76, "asymmetry": 0.0}, "Ag": {"Vzz_1e21_V_per_m2": 6.58, "asymmetry": 0.0}, "In": {"Vzz_1e21_V_per_m2": -6.61, "asymmetry": 0.62, "Vzz_axis": "at right angles to c", "isotope": "115In", "quadrupole_coupling_size_MHz": 123, "highest_NQR_line_MHz": 19.9}}}, "structure": {"cell": {"a": 7.669, "c": 3.199}, "sites": [["Mg", "3f", 0.2914, 0, 0], ["Rh", "2c", "1/3", "2/3", 0], ["Ag", "1b", 0, 0, 0.5], ["In", "3g", 0.6174, 0, 0.5]], "relaxed_in": "r²SCAN", "starting_structure": "a calculated one from the Alexandria database"}, "ground_state": {"method": "r²SCAN", "program": "dft", "energy_above_hull_meV_per_atom": 82, "magnetic_order": "none"}, "notes_on_the_results": {"notes": ["By Löwdin's projections, In's p orbital along the axis of Vzz holds 0.92 electrons, and the two across it 0.90 each on average. These counts move charge from anions to cations, so they compare only between sites with like neighbours, and to about 0.03 electron. In our tests an imbalance of under 0.2 electron followed the gradient poorly.", "At Mg, Rh and Ag, a coarser mesh of k-points may change the gradient by up to a quarter, or by 0.04 × 10²¹ V/m² where it is small."]}, "run_times": {"this_property": ["r²SCAN single point with electric field gradients (9 atoms, 3,146 k-points): 24 s on 16 vCPUs (AMD EPYC).", "r²SCAN single point with electric field gradients (9 atoms, 1,620 k-points): 39 s on 4 vCPUs (AMD EPYC).", "r²SCAN single point (9 atoms, 784 k-points): 33 s on 4 vCPUs (AMD EPYC).", "Together these used 11 vCPU-minutes."]}}